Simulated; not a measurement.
{"formula": "EuDyPd2In4", "space_group": "Amm2", "property": "magnetic ground state among collinear orders", "method": {"name": "r²SCAN", "program": "our DFT code", "known_error": "On compounds whose moments are Eu's in our tests, it told rightly whether a magnet has a net moment or is an antiferromagnet in 40 of 65, gave a net moment to 25 of the 51 antiferromagnets, and gave moments to all 6 that have no magnetic order."}, "notes": ["The moments are spins alone, and a site's is that within a sphere whose radius is about 0.4 of its atom's shortest bond.", "The polarisation is averaged over about 0.1 eV.", "Eu's filled 4f levels lie too high, and can add states of one spin at the Fermi level, so the polarisation may be far too large.", "Dy is calculated as trivalent, with its 4f electrons held in the core, so their moment and levels are left out. Its PAW file is pslibrary's, regenerated with an added f projector that was set by agreement with VASP.", "r²SCAN puts Eu's filled 4f levels too high, which narrows the gap of a compound of divalent Eu or closes it, and its volume can be 5% too small.", "r²SCAN can choose the wrong magnetic order in a metal."], "caution": "Some of these results are doubtful; see the notes after them.", "values": {"magnetic_order_without_the_4f_moments_of_Dy": "ferromagnetic", "kind_of_order_is_decided_in_this_method": false, "net_moment_without_the_4f_moments_of_Dy_μB_per_formula_unit": 7.25, "magnetisation_without_the_4f_moments_of_Dy_T": 0.47, "site_moments_without_the_4f_moments_of_Dy_μB": {"Eu": 6.78, "Dy": 0.03}, "spin_polarisation_at_fermi_level_percent_without_the_4f_moments_of_Dy": 31, "list_of_orders": [{"order": "spins opposed in none of the Eu–Eu pairs at 4.52 Å, none at 5.72 Å and all at 7.64 Å", "energy_meV_per_magnetic_atom": -0.7}, {"order": "spins opposed in none of the Eu–Eu pairs at 4.52 Å, none at 5.72 Å and half at 7.64 Å", "energy_meV_per_magnetic_atom": -0.3}, {"order": "parallel spins", "energy_meV_per_magnetic_atom": 0}, {"order": "spins opposed in all of the Eu–Eu pairs at 4.52 Å, half at 5.72 Å and none at 7.64 Å", "energy_meV_per_magnetic_atom": 6.9}]}, "structure": {"cell": {"a": 7.643, "b": 4.518, "c": 10.499}, "sites": [["Eu", "2a", 0, 0, 0], ["Dy", "2b", 0.5, 0, 0.1421], ["Pd", "2a", 0, 0, 0.2825], ["Pd", "2b", 0.5, 0, 0.8594], ["In", "4c", 0.2024, 0, 0.7112], ["In", "4c", 0.3042, 0, 0.4287]], "relaxed_in": "r²SCAN", "starting_structure": "a calculated one from the Open Quantum Materials Database"}, "ground_state": {"method": "r²SCAN", "program": "our DFT code", "energy_above_hull_meV_per_atom": 21}, "notes_on_the_results": {"notes": ["By their coarse meshes of k-points, the list's energies can be several meV off.", "The magnetic order is undecided, since the lowest states are too close to rank with confidence. One of them has opposed spins and no net moment, and the values are for another.", "This is the lowest state found from eight collinear starts. The list's distances and energies, per Eu, are from rougher runs with fewer k-points, on the structure relaxed from parallel spins. With the full k-points, and relaxed only where that promised a gain, the best other state lies 1.0 meV per Eu higher. The list leaves out further states, from +7.1 up."]}}